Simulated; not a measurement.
{"formula": "Mg8InGa5", "space_group": "I-4", "property": "relaxed structure and formation energy", "method": {"name": "r²SCAN", "program": "dft", "known_error": "On alloys and other crystals with few anions or none in our tests, it missed measured formation enthalpies by 0.05 eV per atom and volumes by 1.5% on average. Its competing phases and elements may have used any of our builds. Put on one zero, their energies agreed within 0.13 meV per atom in nine of ten, but about one magnetic run in fifty ended in another state."}, "notes": ["A learned potential took the relaxation's first steps, and DFT finished it. No distortion of lower symmetry was looked for, except any that an order of spins or orbitals brings, so the crystal may be unstable against one.", "The hull is built from a list of measured and predicted phases of these elements, in the same method. Most of those were relaxed by a learned potential and then loosely by DFT, which in a few left the potential's cell as it was.", "The states at the Fermi level are averaged over about 0.1 eV.", "A label such as Mg1 counts that element's sites, in the structure's order.", "The formation energy is relative to hcp Mg, tetragonal In and α-Ga.", "Our list of phases has no other structure of this formula, so none was compared."], "values": {"formation_energy_eV_per_atom": -0.041, "energy_above_hull_meV_per_atom": 121, "cohesive_energy_eV_per_atom": 2.2, "band_gap_eV": 0.0, "states_at_fermi_level_per_eV_per_atom": 0.47, "unenhanced_sommerfeld_coefficient_mJ_per_K2_per_mol_of_atoms": 1.11, "density_g_per_cm3": 3.75, "volume_Å3_per_atom": 20.83, "magnetic_order": "none", "dimensions_of_bonding": 3, "is_polar": false, "nearest_neighbours_Å": {"Mg–Ga": 2.71, "Mg–In": 2.86}, "neighbours": {"Mg1": "5 Ga at 2.82 to 2.98 Å, 4 Mg at 3.12 to 3.23 Å and 1 In at 3.28 Å", "Mg2": "5 Ga at 2.71 to 3.07 Å, 1 In at 2.86 Å and 4 Mg at 3.07 to 3.23 Å", "In": "8 Mg (4 at 2.86 and 4 at 3.28 Å)", "Ga1": "8 Mg (4 at 2.71 and 4 at 2.82 Å) [distorted triangular dodecahedron]", "Ga2": "8 Mg at 2.77 to 3.07 Å and 2 Ga at 3.26 Å"}, "shortest_distances_of_other_pairs_Å": {"In–Ga": 3.74}, "lowest_mixture_of_other_formulas": [{"formula": "MgGa", "space_group": "Cmcm", "share_of_atoms": 0.571, "formation_energy_eV_per_atom": -0.173, "structure_is_by_analogy": true}, {"formula": "Mg6In2Ga", "space_group": "P-62m", "share_of_atoms": 0.321, "formation_energy_eV_per_atom": -0.145, "structure_is_from": "Alexandria"}, {"formula": "Mg2Ga", "space_group": "P-62c", "share_of_atoms": 0.107, "formation_energy_eV_per_atom": -0.154, "structure_is_from": "the Materials Project"}], "energy_above_that_mixture_meV_per_atom": 121}, "structure": {"cell": {"a": 8.282, "c": 8.503}, "sites": [["Mg", "8g", 0.073, 0.1792, 0.3362], ["Mg", "8g", 0.084, 0.3348, 0.9881], ["In", "2a", 0, 0, 0], ["Ga", "2c", 0, 0.5, 0.25], ["Ga", "8g", 0.1143, 0.2749, 0.6691]], "relaxed_in": "r²SCAN", "before_relaxation": {"source": "a calculated one from the Alexandria database", "space_group": "I-4", "cell": {"a": 8.316, "c": 8.693}, "sites": [["Mg", "8g", 0.0733, 0.1789, 0.3367], ["Mg", "8g", 0.0845, 0.3354, 0.9891], ["In", "2a", 0, 0, 0], ["Ga", "2c", 0, 0.5, 0.25], ["Ga", "8g", 0.1147, 0.273, 0.6718]]}}, "notes_on_the_results": {"notes": ["No lower state came from starting with parallel or opposed spins."]}, "run_times": {"relaxation_and_ground_state": ["The learned potential PET-MAD, first guess at the structure, which DFT may not use (14 atoms): 16 s on 4 vCPUs (AMD EPYC).", "r²SCAN single point, 6 runs (14 atoms): from 18 s (108 k-points, light settings) to 44 s (108 k-points, spin-polarised, light settings) on 4 vCPUs (Intel Xeon), summing to 3.3 min.", "r²SCAN single point, 6 runs: from 8 s (14 atoms, 108 k-points, spin-polarised, light settings) to 34 s (28 atoms, 64 k-points, spin-polarised, light settings) on 16 vCPUs, summing to 2.0 min.", "r²SCAN relaxation (14 atoms, 5×5×5 k-mesh, 6 steps): 8 s on 16 vCPUs (AMD EPYC).", "r²SCAN single point with band energies (14 atoms, 192 k-points, bands at 128 k-points): 31 s on 16 vCPUs (Intel Xeon).", "Together these used 57 vCPU-minutes."]}}